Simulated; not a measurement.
{"series": "on α-cristobalite SiO₂(101) with 4.9 single silanols per nm²: first AlMe₂Cl monomer binds at O–H and loses Me as CH₄; and in this step the radical R takes a hydrogen from the grafted group's Me", "what_changes": "the radical R", "about": "These values are gathered from the members' own records, and the series may have further members that aren't given here. A pair of members is compared in the methods that have both. The methods disagree on it if two put it in opposite orders, each by more than any stated margin, and it's otherwise too close to tell if one is within that margin. Signs are counted likewise. A percentage is null where the mean size is within the margin. Agreement between methods doesn't show that they're right.", "quantities": [{"quantity": "the barrier from the lowest earlier minimum on the surface to the saddle, in eV", "methods_and_checks": ["Plane-wave PAW DFT on slabs in VASP 6.6.1, with no zero-point terms. A learned potential proposed the structures, r²SCAN+rVV10 converged them, and any other method is a single point on those. This sort of step hasn't been checked against measurements. Where 17 of our saddles' energies from the gas were set against experiments, mostly for small molecules on silicon and metals, r²SCAN+rVV10 was off by 0.38 eV on average (70% of their mean size), and too low in 16. On the same structures the error was 0.30 eV (55%) in rev-vdW-DF2, 0.28 eV (51%) in RPBE. These checks, and any counts of repeated searches, are from calculations in our DFT code, another code. On our DFT code's structures for 81 cases, VASP's barriers and energies differed from that code's by a mean 0.016 eV in r²SCAN+rVV10 (1.4% of their mean size), by 0.009 eV or less in HSE06-D3(BJ) and RPBE (under 1%), and by 0.031 eV in rev-vdW-DF2 (3%). In the 38 quickest of 64 cases that were repeated whole, r²SCAN+rVV10's values differed by a median 0.013 eV (1%). But three of those searches ended with another path or site, and had values up to fourfold, or 1.5 eV, apart. RPBE has no dispersion term, so can put a state that dispersion binds, as it does a large adsorbed molecule, far too high. The methods' agreement is therefore also counted without it."], "members": [{"member": "H", "note": "Its radical was aimed by rule, with no wider search.", "r²SCAN+rVV10": 0.16, "HSE06-D3(BJ)": 0.27, "rev-vdW-DF2": 0.1, "RPBE": 0.16}, {"member": "NH₂", "note": "Its own record lists a doubt. Its radical was aimed by rule, with no wider search. It takes a hydrogen bond from an OH neither at the path's start nor at its top saddle.", "r²SCAN+rVV10": 0.27, "HSE06-D3(BJ)": 0.34, "rev-vdW-DF2": 0.13, "RPBE": 0.19}, {"member": "OH", "note": "A path with no barrier was found."}], "agreement": {"margin": 0.03, "all methods but RPBE": {"on_each_member's_sign": {"agree": 2, "disagree": 0}, "on_each_pair's_order": {"agree": 0, "disagree": 0, "too_close_to_tell": 1}}, "all methods": {"on_each_member's_sign": {"agree": 2, "disagree": 0}, "on_each_pair's_order": {"agree": 0, "disagree": 0, "too_close_to_tell": 1}}, "HSE06-D3(BJ) against r²SCAN+rVV10": {"on_each_member's_sign": {"agree": 2, "disagree": 0}, "on_each_pair's_order": {"agree": 1, "disagree": 0}, "mean_difference": 0.09, "mean_absolute_difference_as_percent_of_the_mean_size": 41.9, "mean_absolute_difference_in_changes_between_members_as_percent_of_their_mean_size": 36.4}, "rev-vdW-DF2 against r²SCAN+rVV10": {"on_each_member's_sign": {"agree": 2, "disagree": 0}, "on_each_pair's_order": {"agree": 0, "disagree": 0, "too_close_to_tell": 1}, "mean_difference": -0.1, "mean_absolute_difference_as_percent_of_the_mean_size": 46.5, "mean_absolute_difference_in_changes_between_members_as_percent_of_their_mean_size": 72.7}, "RPBE against r²SCAN+rVV10": {"on_each_member's_sign": {"agree": 2, "disagree": 0}, "on_each_pair's_order": {"agree": 0, "disagree": 0, "too_close_to_tell": 1}, "mean_difference": -0.04, "mean_absolute_difference_as_percent_of_the_mean_size": 18.6, "mean_absolute_difference_in_changes_between_members_as_percent_of_their_mean_size": 72.7}}}, {"quantity": "the largest rise on the whole way from the reactants to the products, any desorption included, in eV", "methods_and_checks": ["Plane-wave PAW DFT on slabs in VASP 6.6.1, with no zero-point terms. A learned potential proposed the structures, r²SCAN+rVV10 converged them, and any other method is a single point on those. This sort of step hasn't been checked against measurements. Where 17 of our saddles' energies from the gas were set against experiments, mostly for small molecules on silicon and metals, r²SCAN+rVV10 was off by 0.38 eV on average (70% of their mean size), and too low in 16. On the same structures the error was 0.30 eV (55%) in rev-vdW-DF2, 0.28 eV (51%) in RPBE. These checks, and any counts of repeated searches, are from calculations in our DFT code, another code. On our DFT code's structures for 81 cases, VASP's barriers and energies differed from that code's by a mean 0.016 eV in r²SCAN+rVV10 (1.4% of their mean size), by 0.009 eV or less in HSE06-D3(BJ) and RPBE (under 1%), and by 0.031 eV in rev-vdW-DF2 (3%). In the 38 quickest of 64 cases that were repeated whole, r²SCAN+rVV10's values differed by a median 0.013 eV (1%). But three of those searches ended with another path or site, and had values up to fourfold, or 1.5 eV, apart. RPBE has no dispersion term, so can put a state that dispersion binds, as it does a large adsorbed molecule, far too high. The methods' agreement is therefore also counted without it."], "members": [{"member": "H", "note": "Its radical was aimed by rule, with no wider search.", "r²SCAN+rVV10": 0.16, "HSE06-D3(BJ)": 0.27, "rev-vdW-DF2": 0.1, "RPBE": 0.2}, {"member": "NH₂", "note": "Its own record lists a doubt. Its radical was aimed by rule, with no wider search. It takes a hydrogen bond from an OH neither at the path's start nor at its top saddle.", "r²SCAN+rVV10": 0.27, "HSE06-D3(BJ)": 0.34, "rev-vdW-DF2": 0.13, "RPBE": 0.19}, {"member": "OH", "note": "No saddle was found. Its radical was aimed by rule, with no wider search.", "r²SCAN+rVV10": 0.44, "HSE06-D3(BJ)": 0.37, "rev-vdW-DF2": 0.36, "RPBE": 0.07}], "agreement": {"margin": 0.03, "all methods but RPBE": {"on_each_member's_sign": {"agree": 3, "disagree": 0}, "on_each_pair's_order": {"agree": 1, "disagree": 0, "too_close_to_tell": 2}}, "all methods": {"on_each_member's_sign": {"agree": 3, "disagree": 0}, "on_each_pair's_order": {"agree": 0, "disagree": 2, "too_close_to_tell": 1}}, "HSE06-D3(BJ) against r²SCAN+rVV10": {"on_each_member's_sign": {"agree": 3, "disagree": 0}, "on_each_pair's_order": {"agree": 2, "disagree": 0, "too_close_to_tell": 1}, "mean_difference": 0.0367, "mean_absolute_difference_as_percent_of_the_mean_size": 28.7, "mean_absolute_difference_in_changes_between_members_as_percent_of_their_mean_size": 64.3}, "rev-vdW-DF2 against r²SCAN+rVV10": {"on_each_member's_sign": {"agree": 3, "disagree": 0}, "on_each_pair's_order": {"agree": 2, "disagree": 0, "too_close_to_tell": 1}, "mean_difference": -0.0933, "mean_absolute_difference_as_percent_of_the_mean_size": 32.2, "mean_absolute_difference_in_changes_between_members_as_percent_of_their_mean_size": 28.6}, "RPBE against r²SCAN+rVV10": {"on_each_member's_sign": {"agree": 3, "disagree": 0}, "on_each_pair's_order": {"agree": 0, "disagree": 2, "too_close_to_tell": 1}, "mean_difference": -0.137, "mean_absolute_difference_as_percent_of_the_mean_size": 56.3, "mean_absolute_difference_in_changes_between_members_as_percent_of_their_mean_size": 146.4}}}, {"quantity": "the saddle's energy from the gas, in eV", "methods_and_checks": ["Plane-wave PAW DFT on slabs in VASP 6.6.1, with no zero-point terms. A learned potential proposed the structures, r²SCAN+rVV10 converged them, and any other method is a single point on those. This sort of step hasn't been checked against measurements. Where 17 of our saddles' energies from the gas were set against experiments, mostly for small molecules on silicon and metals, r²SCAN+rVV10 was off by 0.38 eV on average (70% of their mean size), and too low in 16. On the same structures the error was 0.30 eV (55%) in rev-vdW-DF2, 0.28 eV (51%) in RPBE. These checks, and any counts of repeated searches, are from calculations in our DFT code, another code. On our DFT code's structures for 81 cases, VASP's barriers and energies differed from that code's by a mean 0.016 eV in r²SCAN+rVV10 (1.4% of their mean size), by 0.009 eV or less in HSE06-D3(BJ) and RPBE (under 1%), and by 0.031 eV in rev-vdW-DF2 (3%). In the 38 quickest of 64 cases that were repeated whole, r²SCAN+rVV10's values differed by a median 0.013 eV (1%). But three of those searches ended with another path or site, and had values up to fourfold, or 1.5 eV, apart. RPBE has no dispersion term, so can put a state that dispersion binds, as it does a large adsorbed molecule, far too high. The methods' agreement is therefore also counted without it."], "members": [{"member": "H", "note": "Its radical was aimed by rule, with no wider search.", "r²SCAN+rVV10": 0.08, "HSE06-D3(BJ)": 0.24, "rev-vdW-DF2": 0.04, "RPBE": 0.2}, {"member": "NH₂", "note": "Its own record lists a doubt. Its radical was aimed by rule, with no wider search. It takes a hydrogen bond from an OH neither at the path's start nor at its top saddle.", "r²SCAN+rVV10": 0.16, "HSE06-D3(BJ)": 0.22, "rev-vdW-DF2": 0.03, "RPBE": 0.2}, {"member": "OH", "note": "A path with no barrier was found."}], "agreement": {"margin": 0.03, "all methods but RPBE": {"on_each_member's_sign": {"agree": 1, "disagree": 0, "too_close_to_tell": 1}, "on_each_pair's_order": {"agree": 0, "disagree": 0, "too_close_to_tell": 1}}, "all methods": {"on_each_member's_sign": {"agree": 1, "disagree": 0, "too_close_to_tell": 1}, "on_each_pair's_order": {"agree": 0, "disagree": 0, "too_close_to_tell": 1}}, "HSE06-D3(BJ) against r²SCAN+rVV10": {"on_each_member's_sign": {"agree": 2, "disagree": 0}, "on_each_pair's_order": {"agree": 0, "disagree": 0, "too_close_to_tell": 1}, "mean_difference": 0.11, "mean_absolute_difference_as_percent_of_the_mean_size": 91.7, "mean_absolute_difference_in_changes_between_members_as_percent_of_their_mean_size": 125.0}, "rev-vdW-DF2 against r²SCAN+rVV10": {"on_each_member's_sign": {"agree": 1, "disagree": 0, "too_close_to_tell": 1}, "on_each_pair's_order": {"agree": 0, "disagree": 0, "too_close_to_tell": 1}, "mean_difference": -0.085, "mean_absolute_difference_as_percent_of_the_mean_size": 70.8, "mean_absolute_difference_in_changes_between_members_as_percent_of_their_mean_size": 112.5}, "RPBE against r²SCAN+rVV10": {"on_each_member's_sign": {"agree": 2, "disagree": 0}, "on_each_pair's_order": {"agree": 0, "disagree": 0, "too_close_to_tell": 1}, "mean_difference": 0.08, "mean_absolute_difference_as_percent_of_the_mean_size": 66.7, "mean_absolute_difference_in_changes_between_members_as_percent_of_their_mean_size": 100.0}}}, {"quantity": "the adsorption energy, in eV", "methods_and_checks": ["Plane-wave PAW DFT on slabs in VASP 6.6.1, with no zero-point terms. A learned potential proposed the structures, r²SCAN+rVV10 converged them, and any other method is a single point on those. This sort of step hasn't been checked against measurements. Where 17 of our saddles' energies from the gas were set against experiments, mostly for small molecules on silicon and metals, r²SCAN+rVV10 was off by 0.38 eV on average (70% of their mean size), and too low in 16. On the same structures the error was 0.30 eV (55%) in rev-vdW-DF2, 0.28 eV (51%) in RPBE. These checks, and any counts of repeated searches, are from calculations in our DFT code, another code. On our DFT code's structures for 81 cases, VASP's barriers and energies differed from that code's by a mean 0.016 eV in r²SCAN+rVV10 (1.4% of their mean size), by 0.009 eV or less in HSE06-D3(BJ) and RPBE (under 1%), and by 0.031 eV in rev-vdW-DF2 (3%). In the 38 quickest of 64 cases that were repeated whole, r²SCAN+rVV10's values differed by a median 0.013 eV (1%). But three of those searches ended with another path or site, and had values up to fourfold, or 1.5 eV, apart. RPBE has no dispersion term, so can put a state that dispersion binds, as it does a large adsorbed molecule, far too high. The methods' agreement is therefore also counted without it."], "members": [{"member": "H", "note": "Its radical was aimed by rule, with no wider search.", "r²SCAN+rVV10": -0.08, "HSE06-D3(BJ)": -0.03, "rev-vdW-DF2": -0.07, "RPBE": 0.04}, {"member": "NH₂", "note": "Its own record lists a doubt. Its radical was aimed by rule, with no wider search. It takes a hydrogen bond from an OH neither at the path's start nor at its top saddle.", "r²SCAN+rVV10": -0.11, "HSE06-D3(BJ)": -0.12, "rev-vdW-DF2": -0.1, "RPBE": 0.0}], "agreement": {"margin": 0.03, "all methods but RPBE": {"on_each_member's_sign": {"agree": 1, "disagree": 0, "too_close_to_tell": 1}, "on_each_pair's_order": {"agree": 0, "disagree": 0, "too_close_to_tell": 1}}, "all methods": {"on_each_member's_sign": {"agree": 0, "disagree": 1, "too_close_to_tell": 1}, "on_each_pair's_order": {"agree": 0, "disagree": 0, "too_close_to_tell": 1}}, "HSE06-D3(BJ) against r²SCAN+rVV10": {"on_each_member's_sign": {"agree": 1, "disagree": 0, "too_close_to_tell": 1}, "on_each_pair's_order": {"agree": 0, "disagree": 0, "too_close_to_tell": 1}, "mean_difference": 0.02, "mean_absolute_difference_as_percent_of_the_mean_size": 31.6, "mean_absolute_difference_in_changes_between_members_as_percent_of_their_mean_size": null}, "rev-vdW-DF2 against r²SCAN+rVV10": {"on_each_member's_sign": {"agree": 2, "disagree": 0}, "on_each_pair's_order": {"agree": 0, "disagree": 0, "too_close_to_tell": 1}, "mean_difference": 0.01, "mean_absolute_difference_as_percent_of_the_mean_size": 10.5, "mean_absolute_difference_in_changes_between_members_as_percent_of_their_mean_size": null}, "RPBE against r²SCAN+rVV10": {"on_each_member's_sign": {"agree": 0, "disagree": 1, "too_close_to_tell": 1}, "on_each_pair's_order": {"agree": 0, "disagree": 0, "too_close_to_tell": 1}, "mean_difference": 0.115, "mean_absolute_difference_as_percent_of_the_mean_size": 121.1, "mean_absolute_difference_in_changes_between_members_as_percent_of_their_mean_size": null}}}, {"quantity": "the reaction energy, in eV", "methods_and_checks": ["Plane-wave PAW DFT on slabs in VASP 6.6.1, with no zero-point terms. A learned potential proposed the structures, r²SCAN+rVV10 converged them, and any other method is a single point on those. This sort of step hasn't been checked against measurements. Where 17 of our saddles' energies from the gas were set against experiments, mostly for small molecules on silicon and metals, r²SCAN+rVV10 was off by 0.38 eV on average (70% of their mean size), and too low in 16. On the same structures the error was 0.30 eV (55%) in rev-vdW-DF2, 0.28 eV (51%) in RPBE. These checks, and any counts of repeated searches, are from calculations in our DFT code, another code. On our DFT code's structures for 81 cases, VASP's barriers and energies differed from that code's by a mean 0.016 eV in r²SCAN+rVV10 (1.4% of their mean size), by 0.009 eV or less in HSE06-D3(BJ) and RPBE (under 1%), and by 0.031 eV in rev-vdW-DF2 (3%). In the 38 quickest of 64 cases that were repeated whole, r²SCAN+rVV10's values differed by a median 0.013 eV (1%). But three of those searches ended with another path or site, and had values up to fourfold, or 1.5 eV, apart. RPBE has no dispersion term, so can put a state that dispersion binds, as it does a large adsorbed molecule, far too high. The methods' agreement is therefore also counted without it."], "members": [{"member": "H", "note": "Its radical was aimed by rule, with no wider search.", "r²SCAN+rVV10": -0.19, "HSE06-D3(BJ)": 0.0, "rev-vdW-DF2": -0.19, "RPBE": -0.17}, {"member": "NH₂", "note": "Its own record lists a doubt. Its radical was aimed by rule, with no wider search. It takes a hydrogen bond from an OH neither at the path's start nor at its top saddle.", "r²SCAN+rVV10": -0.34, "HSE06-D3(BJ)": -0.34, "rev-vdW-DF2": -0.36, "RPBE": -0.35}, {"member": "OH", "note": "Its radical was aimed by rule, with no wider search.", "r²SCAN+rVV10": -0.8, "HSE06-D3(BJ)": -0.74, "rev-vdW-DF2": -0.86, "RPBE": -0.81}], "agreement": {"margin": 0.03, "all methods but RPBE": {"on_each_member's_sign": {"agree": 2, "disagree": 0, "too_close_to_tell": 1}, "on_each_pair's_order": {"agree": 3, "disagree": 0}}, "all methods": {"on_each_member's_sign": {"agree": 2, "disagree": 0, "too_close_to_tell": 1}, "on_each_pair's_order": {"agree": 3, "disagree": 0}}, "HSE06-D3(BJ) against r²SCAN+rVV10": {"on_each_member's_sign": {"agree": 2, "disagree": 0, "too_close_to_tell": 1}, "on_each_pair's_order": {"agree": 3, "disagree": 0}, "mean_difference": 0.0833, "mean_absolute_difference_as_percent_of_the_mean_size": 18.8, "mean_absolute_difference_in_changes_between_members_as_percent_of_their_mean_size": 31.1}, "rev-vdW-DF2 against r²SCAN+rVV10": {"on_each_member's_sign": {"agree": 3, "disagree": 0}, "on_each_pair's_order": {"agree": 3, "disagree": 0}, "mean_difference": -0.0267, "mean_absolute_difference_as_percent_of_the_mean_size": 6.0, "mean_absolute_difference_in_changes_between_members_as_percent_of_their_mean_size": 9.8}, "RPBE against r²SCAN+rVV10": {"on_each_member's_sign": {"agree": 3, "disagree": 0}, "on_each_pair's_order": {"agree": 3, "disagree": 0}, "mean_difference": 0.0, "mean_absolute_difference_as_percent_of_the_mean_size": 3.0, "mean_absolute_difference_in_changes_between_members_as_percent_of_their_mean_size": 4.9}}}]}